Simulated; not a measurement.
{"formula": "CdIn2GeN4", "space_group": "I-42m", "property": "dielectric response", "method": {"name": "r²SCAN perturbation theory, at 0 K", "program": "dft", "known_error": "In our tests against measurements, in r²SCAN, electronic permittivities of main-group and closed-shell compounds were typically 4% too high (65 crystals), and static ones under 20 were 4% off (85, mostly measured at room temperature)."}, "notes": ["In our tests on crystals that have gaps under 1.5 eV and no Pb or Bi, the electronic permittivity was up to 40% off.", "The indices and the reflectance, at normal incidence, hold well below the gap and above the vibrations, and the polarisability is by Clausius and Mossotti's relation. A single permittivity is a mean over directions, and the single index and the reflectance follow from the mean electronic permittivity. The principal indices are listed lowest first, and the birefringence is their spread.", "Tensors have x along a and y in the plane of a and b, and a Born tensor is that of the atom at its site's listed position, with a row for each direction of the field.", "The listed frequencies are harmonic, at Γ and transverse, with each degenerate set given once. Stability away from Γ wasn't calculated.", "The static permittivity is for a cell that keeps its shape, so it leaves out any part from a piezoelectric strain."], "caution": "Some of these results are doubtful; see the notes after them.", "values": {"static_permittivity": 13.2, "electronic_permittivity": 7.73, "ionic_permittivity": 5.43, "refractive_index": 2.78, "principal_refractive_indices": [2.76, 2.76, 2.818], "birefringence": 0.057, "reflectance_below_the_gap": 0.222, "electronic_polarisability_Å3_per_formula_unit": 18.9, "static_permittivity_tensor": [[12.9, 0, 0], [0, 12.9, 0], [0, 0, 13.8]], "electronic_permittivity_tensor": [[7.62, 0, 0], [0, 7.62, 0], [0, 0, 7.94]], "born_charges_e": [{"site": "Cd", "mean": 2.28, "tensor": [[2.41, 0, 0], [0, 2.41, 0], [0, 0, 2.02]]}, {"site": "In", "mean": 3.01, "tensor": [[3.0, -0.03, 0], [0.03, 3.0, 0], [0, 0, 3.04]]}, {"site": "Ge", "mean": 3.12, "tensor": [[3.03, 0, 0], [0, 3.03, 0], [0, 0, 3.3]]}, {"site": "N", "mean": -2.86, "tensor": [[-2.86, -0.17, 0.4], [-0.17, -2.86, 0.4], [0.34, 0.34, -2.85]]}], "infrared_active_frequencies_cm-1": [117, 122, 176, 233, 275, 426, 428, 520, 658, 660], "permittivity_that_each_adds": [0.0, 0.15, 0.05, 0.67, 0.21, 0.62, 1.25, 1.85, 0.33, 0.3], "other_optical_frequencies_cm-1": [133, 496, 556, 595, 707], "highest_polar_longitudinal_frequency_cm-1": 713}, "structure": {"cell": {"a": 4.97, "c": 9.271}, "sites": [["Cd", "2a", 0, 0, 0], ["In", "4d", 0, 0.5, 0.25], ["Ge", "2b", 0, 0, 0.5], ["N", "8i", 0.2158, 0.2158, 0.3821]], "relaxed_in": "r²SCAN", "starting_structure": "a calculated one from the Alexandria database"}, "ground_state": {"method": "r²SCAN", "program": "dft", "energy_above_hull_meV_per_atom": 13, "magnetic_order": "none"}, "notes_on_the_results": {"notes": ["The k-mesh may be coarse for the vibrations. It wasn't refined further, since a small error in their forces would change the static permittivity by under 4%.", "The least direct gap is only 0.45 eV in r²SCAN, whose gaps are usually too narrow, so the electronic permittivity and the figures that grow with it may be too large. In our tests r²SCAN's ε∞ was 7% above measurement in GaAs, but 29% in Cu₂O, whose band edge has d states.", "Of the 5.43 that the ions add to the mean permittivity, 1.85 comes from the vibration at 520 cm⁻¹ (kinetic energy 88% N), 1.25 from that at 428 cm⁻¹ (87% N) and 0.67 from that at 233 cm⁻¹ (54% Ge, 20% In, 16% Cd and 10% N). The lowest vibration that adds 0.1 or more is at 122 cm⁻¹ (73% Cd, 14% Ge and 10% In), and adds 0.15. The polar vibrations' mean frequency, weighted by what each adds and taken over inverse squares, is 346 cm⁻¹.", "The lowest optical vibration's kinetic energy is 58% Cd and 35% In, and the highest one's 100% N.", "The remaining notes are on the crystal's structure and ground state.", "In r²SCAN, a gap as narrow as this crystal's is often half the real one, or less."]}, "run_times": {"this_property": ["r²SCAN DFPT Γ-point phonons, permittivity and Born charges with their ground state (8 atoms, 400 k-points, further k-points of its own for the field's response): 52 s on 16 vCPUs (AMD EPYC)."]}}